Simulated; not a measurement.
{"material": "amorphous Ge₀.₇Y₀.₃O₁.₈₅ on GaN", "family": "amorphous insulators on GaN and silicon carbide", "design": {"channel": "GaN", "host": "Ge", "guest": "Y", "share": 0.3, "nitrogen": 0}, "what": "one cell of amorphous Ge₀.₇Y₀.₃O₁.₈₅", "formula": "Y12Ge28O74", "method": "Quenched from the melt with the learned potential PET-MAD, which also gave the vibrations, and relaxed with its cell in r²SCAN (our DFT code). The gap with vibrations is from one snapshot, so its difference from the gap at rest is noisy. A gap is at Γ. It passes over one filled level for every 20 anions, and up to as many empty ones that are spread over fewer than ten atoms. The optical permittivity is from r²SCAN in VASP.", "check_against_measurements": {"summary": "Barriers for holes were compared with 18 photoemission values from three groups, mostly of simple oxides on GaN. A change of insulator within one group's values was 0.63 eV off, against 1.03 eV for predicting no change, but among the metal oxides alone it was hardly better than predicting no change. Barriers for electrons failed the same check (1.6 eV off, no better than no change), and oxynitrides, the interface's own dipole and the other properties are unchecked.", "properties": {"barrier for holes": {"bar": "missed, with an error in a change of 0.63 eV, where 0.5 was allowed and predicting no change gives 1.03", "least_change_taken_as_resolved": "0.65 eV"}}, "failed": {"barrier for electrons": "an error in a change of 1.63 eV, against a bar of 0.50 and 1.60 for predicting no change"}}, "known_limit": "Against 12 measured cases on GaN and SiC, ten of this method's conduction edges were within about 0.8 eV, as often high as low. MgO's was about 3 eV too low, and that of an oxide of Al and Ti 1.5 eV too high. So a change in the barrier for electrons between insulators was no better than predicting none.", "caveats": ["By our own rule, a cell is partly crystallised if its cations' strongest Bragg peak is over half a perfect crystal's. Glassy ones have 0.15 to 0.4 of it, and some lie between.", "The hybrid's gaps of these glasses can miss those of real films by about 2 eV either way. Silica's is 9.9 eV against a measured 8.9 (Afanas'ev and Stesmans, 2000), and MgO's barriers on GaN are 2.3 eV for holes and 0.1 for electrons, against a measured 1.2 and 2.8 (Supardan and colleagues, 2019)."], "quench_ps": 13.8, "partly_crystallised": false, "density_g_cm3": 4.119, "optical_permittivity_zz": 2.949, "gap_ev": {"r2scan": 3.62, "hse06": 4.77, "dielectric_dependent_pbe0": 6.425, "dielectric_dependent_pbe0_with_vibrations": 6.119}, "cations": {"Ge": {"anions_around": 4.143, "median_bond_angstrom": 1.771}, "Y": {"anions_around": 6.583, "median_bond_angstrom": 2.331}}, "largest_force_left_ev_angstrom": 0.034, "structure_from_learned_potential": {"lattice_angstrom": [[12.056, 0.0, 0.0], [0.0, 12.056, 0.0], [0.0, 0.0, 12.056]], "sites_fractional": [["O", 0.3527, 0.3659, 0.6232], ["O", 0.4865, 0.8299, 0.2999], ["O", 0.0092, 0.0829, 0.8312], ["Ge", 0.3017, 0.4576, 0.5192], ["O", 0.7517, 0.9562, 0.7462], ["Y", 0.5549, 0.9988, 0.2653], ["Ge", 0.484, 0.1649, 0.8644], ["O", 0.3077, 0.8738, 0.011], ["Y", 0.5819, 0.8996, 0.8637], ["O", 0.0933, 0.0258, 0.6282], ["O", 0.9847, 0.5005, 0.8634], ["O", 0.2115, 0.8062, 0.8024], ["O", 0.8477, 0.031, 0.0078], ["O", 0.1543, 0.4639, 0.5094], ["O", 0.2209, 0.2157, 0.5227], ["Y", 0.3228, 0.837, 0.2054], ["Ge", 0.536, 0.6464, 0.8218], ["Y", 0.0935, 0.8451, 0.6816], ["O", 0.5497, 0.6103, 0.9681], ["Y", 0.6964, 0.8075, 0.6258], ["O", 0.5956, 0.4027, 0.2057], ["Ge", 0.999, 0.8644, 0.2901], ["Ge", 0.7196, 0.3665, 0.15], ["Ge", 0.9794, 0.6482, 0.8716], ["O", 0.3566, 0.5886, 0.5487], ["O", 0.3075, 0.6445, 0.9639], ["O", 0.5506, 0.7407, 0.5418], ["O", 0.4319, 0.2198, 0.7388], ["Ge", 0.721, 0.4972, 0.5208], ["O", 0.0112, 0.1731, 0.0605], ["O", 0.1495, 0.3251, 0.1811], ["O", 0.6249, 0.1462, 0.6484], ["Ge", 0.5204, 0.0451, 0.597], ["O", 0.4187, 0.1845, 0.9925], ["O", 0.3553, 0.2285, 0.2326], ["O", 0.873, 0.8114, 0.5545], ["Y", 0.5448, 0.3683, 0.6733], ["O", 0.2433, 0.8702, 0.5518], ["Ge", 0.1945, 0.7774, 0.4544], ["O", 0.8839, 0.7808, 0.3225], ["O", 0.219, 0.179, 0.7491], ["Ge", 0.6346, 0.1822, 0.4362], ["O", 0.6498, 0.728, 0.7828], ["O", 0.9449, 0.9816, 0.224], ["O", 0.9774, 0.6091, 0.4189], ["Y", 0.9058, 0.3847, 0.7221], ["Ge", 0.8771, 0.7117, 0.4521], ["Ge", 0.5311, 0.6972, 0.2645], ["Ge", 0.3085, 0.7766, 0.8989], ["O", 0.961, 0.5251, 0.6326], ["O", 0.4178, 0.0171, 0.8774], ["O", 0.6489, 0.8418, 0.0074], ["Y", 0.7163, 0.6946, 0.0583], ["O", 0.0884, 0.8813, 0.4044], ["Ge", 0.8417, 0.313, 0.3737], ["Ge", 0.8738, 0.4792, 0.9787], ["O", 0.0616, 0.9388, 0.9905], ["O", 0.9742, 0.7382, 0.765], ["O", 0.7127, 0.9669, 0.2055], ["O", 0.5774, 0.2996, 0.8532], ["O", 0.0926, 0.8112, 0.1855], ["O", 0.7389, 0.4146, 0.6384], ["O", 0.5838, 0.1808, 0.2996], ["O", 0.7636, 0.4902, 0.0814], ["Ge", 0.0232, 0.8163, 0.0552], ["Ge", 0.3643, 0.0251, 0.0153], ["O", 0.0641, 0.6993, 0.9821], ["O", 0.1244, 0.6942, 0.5585], ["O", 0.8771, 0.8168, 0.0862], ["O", 0.9568, 0.402, 0.0684], ["O", 0.2466, 0.0825, 0.0914], ["Y", 0.1473, 0.3095, 0.3671], ["O", 0.3223, 0.9939, 0.3121], ["Ge", 0.7117, 0.2848, 0.9057], ["O", 0.4307, 0.687, 0.1515], ["Y", 0.3055, 0.3113, 0.0651], ["O", 0.484, 0.5944, 0.3558], ["O", 0.8533, 0.6267, 0.9509], ["Y", 0.2104, 0.0371, 0.4779], ["O", 0.3209, 0.3998, 0.3899], ["O", 0.5729, 0.5017, 0.5315], ["O", 0.7907, 0.2061, 0.8047], ["O", 0.7775, 0.2021, 0.4484], ["O", 0.7612, 0.4336, 0.3992], ["Ge", 0.0665, 0.3081, 0.0609], ["O", 0.2594, 0.7292, 0.3407], ["O", 0.444, 0.7661, 0.8368], ["Ge", 0.4913, 0.6218, 0.4996], ["O", 0.5064, 0.5288, 0.7514], ["Ge", 0.2717, 0.1091, 0.2357], ["O", 0.9771, 0.3261, 0.4089], ["O", 0.1647, 0.3228, 0.9584], ["O", 0.7563, 0.6393, 0.5057], ["O", 0.3945, 0.46, 0.0838], ["O", 0.5478, 0.2853, 0.4911], ["Ge", 0.4199, 0.5909, 0.0406], ["Ge", 0.3109, 0.217, 0.6416], ["Ge", 0.7125, 0.0919, 0.7554], ["Ge", 0.0803, 0.142, 0.7167], ["O", 0.8182, 0.2979, 0.232], ["Ge", 0.9865, 0.0636, 0.9716], ["O", 0.5871, 0.0406, 0.4637], ["O", 0.3828, 0.0915, 0.575], ["O", 0.5475, 0.9279, 0.6697], ["O", 0.4479, 0.9843, 0.125], ["O", 0.1565, 0.1312, 0.3214], ["O", 0.6643, 0.6788, 0.2259], ["Y", 0.4803, 0.3384, 0.3178], ["Ge", 0.0529, 0.5655, 0.5355], ["O", 0.0044, 0.2525, 0.6723], ["O", 0.6143, 0.0888, 0.8695], ["Ge", 0.8299, 0.9553, 0.1314], ["O", 0.711, 0.2602, 0.0457], ["O", 0.7943, 0.4033, 0.8771]]}, "structure_after_r2scan": {"lattice_angstrom": [[11.911, -0.132, -0.098], [-0.132, 11.891, 0.092], [-0.098, 0.092, 12.198]], "sites_fractional": [["O", 0.3575, 0.3641, 0.618], ["O", 0.4877, 0.8293, 0.3007], ["O", 0.01, 0.0607, 0.8196], ["Ge", 0.3074, 0.4586, 0.5157], ["O", 0.7605, 0.9553, 0.7447], ["Y", 0.5511, 0.003, 0.2632], ["Ge", 0.4833, 0.1597, 0.8633], ["O", 0.2947, 0.8663, 0.0085], ["Y", 0.5665, 0.8916, 0.8608], ["O", 0.0867, 0.0224, 0.6168], ["O", 0.986, 0.514, 0.863], ["O", 0.192, 0.7876, 0.8009], ["O", 0.8407, 0.0292, 0.002], ["O", 0.1589, 0.4602, 0.5069], ["O", 0.2212, 0.2145, 0.5175], ["Y", 0.3193, 0.8301, 0.2058], ["Ge", 0.5234, 0.6375, 0.826], ["Y", 0.0768, 0.8414, 0.6715], ["O", 0.5399, 0.6033, 0.9717], ["Y", 0.7109, 0.8047, 0.6388], ["O", 0.5999, 0.4107, 0.2059], ["Ge", 0.9994, 0.8705, 0.2916], ["Ge", 0.7208, 0.3681, 0.1509], ["Ge", 0.9764, 0.6623, 0.8733], ["O", 0.3647, 0.5916, 0.5455], ["O", 0.2951, 0.6339, 0.9741], ["O", 0.565, 0.7482, 0.54], ["O", 0.4307, 0.218, 0.7395], ["Ge", 0.7291, 0.4976, 0.5287], ["O", 0.9837, 0.1994, 0.0178], ["O", 0.1479, 0.3103, 0.1729], ["O", 0.6283, 0.1484, 0.6516], ["Ge", 0.5244, 0.0445, 0.5958], ["O", 0.4214, 0.1786, 0.9908], ["O", 0.3535, 0.2264, 0.2351], ["O", 0.8978, 0.8122, 0.5612], ["Y", 0.5488, 0.3645, 0.6752], ["O", 0.2504, 0.8704, 0.5521], ["Ge", 0.2012, 0.775, 0.4576], ["O", 0.8812, 0.7887, 0.3302], ["O", 0.2159, 0.174, 0.7412], ["Ge", 0.6365, 0.1875, 0.434], ["O", 0.6386, 0.7227, 0.7862], ["O", 0.9438, 0.9882, 0.2236], ["O", 0.9799, 0.6098, 0.4166], ["Y", 0.9121, 0.3855, 0.7299], ["Ge", 0.8863, 0.7151, 0.4567], ["Ge", 0.5364, 0.6983, 0.2649], ["Ge", 0.2902, 0.7644, 0.9004], ["O", 0.9646, 0.5218, 0.629], ["O", 0.4079, 0.0123, 0.8762], ["O", 0.6426, 0.8405, 0.0025], ["Y", 0.7118, 0.6941, 0.0558], ["O", 0.0929, 0.8804, 0.4045], ["Ge", 0.8471, 0.3204, 0.3753], ["Ge", 0.8771, 0.4869, 0.9804], ["O", 0.0614, 0.9562, 0.0055], ["O", 0.95, 0.7531, 0.7693], ["O", 0.7087, 0.9722, 0.2011], ["O", 0.5827, 0.2935, 0.8548], ["O", 0.0923, 0.8159, 0.1895], ["O", 0.7445, 0.4124, 0.6455], ["O", 0.5853, 0.1865, 0.2983], ["O", 0.7649, 0.4912, 0.0783], ["Ge", 0.0221, 0.8261, 0.0597], ["Ge", 0.3574, 0.0177, 0.0133], ["O", 0.064, 0.7133, 0.9831], ["O", 0.1286, 0.6895, 0.5589], ["O", 0.8752, 0.8195, 0.0909], ["O", 0.9731, 0.4267, 0.0715], ["O", 0.2451, 0.0842, 0.0889], ["Y", 0.1524, 0.3071, 0.3589], ["O", 0.3229, 0.9895, 0.3083], ["Ge", 0.717, 0.2793, 0.9129], ["O", 0.4302, 0.6839, 0.1553], ["Y", 0.3073, 0.3013, 0.063], ["O", 0.497, 0.5929, 0.3599], ["O", 0.8518, 0.6341, 0.9523], ["Y", 0.2116, 0.0345, 0.4756], ["O", 0.3234, 0.4042, 0.3867], ["O", 0.5808, 0.5072, 0.5432], ["O", 0.7956, 0.1997, 0.8165], ["O", 0.7819, 0.2054, 0.447], ["O", 0.7675, 0.4398, 0.4066], ["Ge", 0.067, 0.3189, 0.051], ["O", 0.2604, 0.7244, 0.3448], ["O", 0.4272, 0.7544, 0.8381], ["Ge", 0.5021, 0.6268, 0.5007], ["O", 0.4973, 0.5176, 0.7576], ["Ge", 0.2672, 0.1046, 0.2336], ["O", 0.9855, 0.3348, 0.4067], ["O", 0.1702, 0.3331, 0.9541], ["O", 0.7671, 0.6425, 0.5173], ["O", 0.3909, 0.4544, 0.102], ["O", 0.552, 0.2905, 0.4882], ["Ge", 0.4128, 0.5854, 0.0486], ["Ge", 0.3113, 0.2145, 0.6376], ["Ge", 0.714, 0.0885, 0.7588], ["Ge", 0.0752, 0.1344, 0.7082], ["O", 0.8241, 0.3076, 0.2346], ["Ge", 0.9775, 0.0679, 0.958], ["O", 0.5888, 0.0439, 0.4643], ["O", 0.3859, 0.092, 0.5734], ["O", 0.551, 0.9264, 0.6709], ["O", 0.4425, 0.9759, 0.1225], ["O", 0.1531, 0.1247, 0.3187], ["O", 0.6694, 0.6844, 0.2237], ["Y", 0.4805, 0.3449, 0.3132], ["Ge", 0.0562, 0.5589, 0.5306], ["O", 0.9975, 0.2481, 0.6731], ["O", 0.6111, 0.0792, 0.8664], ["Ge", 0.8271, 0.9593, 0.1299], ["O", 0.7091, 0.2576, 0.0521], ["O", 0.802, 0.3997, 0.8833]]}, "run_times": ["r²SCAN and HSE06 on the channel's crystal in our DFT code (4 atoms): 11 s on 16 vCPUs (Intel Xeon).", "melt, quench and vibrations of the glass with PET-MAD, 6 runs (114 atoms): 2,127 to 2,451 s each on 4 vCPUs (AMD EPYC).", "r²SCAN relaxation of the glass in our DFT code, 6 runs (114 atoms): 154 to 641 s each on 16 vCPUs (AMD EPYC).", "levels of the glass in our DFT code, once with HSE06 and twice with dielectric-dependent PBE0, 6 runs (114 atoms): 334 to 1,002 s each on 16 vCPUs (AMD EPYC, Intel Xeon).", "melt and quench of the insulator on the channel with PET-MAD, 10 runs (291 atoms): 1,271 to 1,868 s each on 16 vCPUs (AMD EPYC).", "r²SCAN relaxation of the stack in our DFT code, 10 runs (381 atoms): 328 to 844 s each on 16 vCPUs (AMD EPYC, Intel Xeon)."]}